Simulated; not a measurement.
{"formula": "ScAl3N4", "space_group": "Cm", "property": "point defect", "of": {"defect": "Nd on Sc's site"}, "method": {"name": "r²SCAN supercell at one k-point, searched from several starting structures in PBEsol, relaxed in VASP, given its energies by single points in our DFT code, corrected for its size, and set against HSE06's band edges, with the 4f electrons of Nd held in the core, as many as Nd³⁺ has", "program": "VASP 6.6.1 for the supercells' structures, with our DFT code for their energies, our DFT code for the band edges and the permittivity, and pydefect 0.10.1 for the correction", "known_error": "This sort of defect wasn't checked systematically, but donors' levels deeper than 0.1 eV were 0.4 eV from measured ones on average, and anion vacancies' 0.6 eV; any level at which the 4f shell of Nd gains or loses an electron is missing, and so is any charge that needs one; formation energies were 0.5 eV off for Schottky and Frenkel pairs, nearly all in halides, and a like calculation of neutral oxygen vacancies was 0.8 eV off. All those tests but the oxygen vacancies' had VASP's energies for the supercells, and not our DFT code's. The cells weren't relaxed again in our DFT code, which would usually change the energies only slightly."}, "notes": ["Charges from +2 to −2 were calculated, in a supercell of 72 atoms whose images lie 9.6 Å apart. There, at one mean-value k-point, away from Γ, VASP relaxed 14 defect structures with PBEsol, and then, with r²SCAN, the best at each charge that the defect held. A relaxation stops, often at its first step in the second functional, once it is predicted to gain under 4 meV more in the first or 8 meV in the second, and that gain is counted. One that runs out of steps may have up to 50 meV left. The size correction (after Kumagai and Oba) uses a static permittivity of 9.0 to 10.9 by axis.", "The 4f electrons of Nd are held in the core, so any band edge, level or trapping that they would bring is left out.", "An electron that might trap itself beside it wasn't sought. Only the nearest neighbours are listed, so longer bonds may be left out. HSE06 often makes so wide a gap too narrow, by a few tenths of an eV or, in the widest, by over 2 eV, so levels may lie further from one edge or both than is given, and one just inside the true gap may be missed. The edges' error also passes into the formation energies of charged states, and of those with a shallow or localised carrier.", "The remaining notes are on the crystal's structure and ground state.", "The gap in r²SCAN is typically 20 to 30% too narrow, by our tests."], "caution": "Some of these results are doubtful; see the notes after them.", "values": {"host_band_gap_eV": 5.03, "stable_charges": [0], "further_charges_may_be_stable": true, "transition_levels": [], "formation_energy_with_fermi_level_at_valence_band_top_eV": {"0": 1.7}, "formation_energy_with_fermi_level_in_mid_gap_eV": 1.7, "growth_for_these_energies": {"favours_the_defect": "most", "chemical_potentials_from_elements_at_0_K_eV": {"Nd": -2.15, "Sc": -3.33}, "in_equilibrium_with": ["the phases into which the crystal would decompose, in its place", "solid AlN from the Materials Project", "solid NdN from the Materials Project"]}}, "structure": {"cell": {"a": 11.564, "b": 3.205, "c": 5.596, "beta": 118.94}, "sites": [["Sc", "2a", 0, 0, 0], ["Al", "2a", 0.2402, 0, 0.8994], ["Al", "2a", 0.4946, 0, 0.4882], ["Al", "2a", 0.7479, 0, 0.4151], ["N", "2a", 0.052, 0, 0.6956], ["N", "2a", 0.3007, 0, 0.2941], ["N", "2a", 0.5628, 0, 0.2479], ["N", "2a", 0.7946, 0, 0.7943]], "relaxed_in": "r²SCAN", "starting_structure": "an ordered model of a disordered alloy, made by putting other elements into a structure from the Materials Project or the Crystallography Open Database and relaxing it with the learned potential PET-OMat"}, "ground_state": {"method": "r²SCAN", "program": "our DFT code", "energy_above_hull_meV_per_atom": 157, "magnetic_order": "none"}, "notes_on_the_results": {"notes": ["Aligned by the mean electrostatic potential, HSE06's valence-band top lies 0.70 eV below r²SCAN's, and its conduction-band bottom 0.05 eV above r²SCAN's, whose gap is 4.28 eV with the supercell's settings. Unless it is said below, a deep level stays put while those edges move, so its depth changes by that edge's shift.", "The formation energies and levels are from single points in our DFT code with r²SCAN, at the same k-point, on the structures that VASP relaxed: the perfect cell's and the defect's at charges of +2, +1, 0, −1 and −2, and also as the trapped hole distorts it. The elements' energies are our DFT code's too, as the chemical potentials are. The structures, the spins, the orbitals that decide which states count and the relaxation that follows a capture are VASP's. So are r²SCAN's own gap and band edges above. Our DFT code holds the 4f electrons of Nd in the core too, with an f projector that was set by agreement with VASP.", "At a charge of 0, it has 4 N at 2.21 to 2.29 Å, where Sc had 4 N at 2.01 to 2.08 Å. At a charge of −1, with one unpaired electron and 66% of the atoms' spin on two Sc, it has 4 N at 2.21 to 2.29 Å, where Sc had 4 N at 2.01 to 2.08 Å. At a charge of +1, with one unpaired electron and 46% of the atoms' spin on one N, it has 4 N at 2.17 to 2.29 Å, where Sc had 4 N at 2.01 to 2.08 Å.", "These energies put the crystal 157 meV per atom above its competing phases of other formulas, so it is taken as level with them, which narrows the chemical potentials' range or fixes them.", "The following capture's numbers are only for information, and aren't settled, since the energy of one of its two charges isn't. At a charge of +1 the defect can capture an electron from the conduction-band bottom, which frees 4.10 eV. The atoms then move, by 2.0 amu^½ Å in mass-weighted distance, and give 0.54 eV to phonons, so the emission peaks at 3.56 eV. Of that relaxation, 0.18 eV is the correction for the cell's size, mostly for the ions' polarisation beyond it. The motion and its forces are only those within the cell. By the forces that set off that motion, the phonons' mean energy is 69 meV, and so the Huang–Rhys factor is 7.8. That makes the band 0.45 eV wide at half its height in the cold, and 0.49 eV at 300 K. The two states' parabolas cross 5.9 eV up, which is the classical barrier to capture without light. Any error in HSE06's gap passes into these energies.", "At a charge of +1, but for the move of the valence-band top to HSE06's, holes are bound hardly more deeply than in the perfect crystal, if at all, and may lie on the host. So that charge isn't counted. At a charge of −1, but for the move of the conduction-band bottom to HSE06's, electrons are bound hardly more deeply than in the perfect crystal, if at all, and may lie on the host. So that charge isn't counted. Whether a charge more positive than 0 is stable isn't known, since that turns on an energy that this method can't give. Whether a charge more negative than 0 is stable isn't known, since that turns on an energy that this method can't give.", "These numbers aren't settled, and are only for information. With the Fermi level at the valence-band top, the formation energy came out at 1.91 eV at a charge of +2, 0.78 eV at +1, 6.72 eV at −1 and 12.66 eV at −2. Counted from the valence-band top, the runs put the level (+1/0) at 0.93 eV and the level (0/−1) at 5.01 eV.", "N₂ is taken as no richer than at 1000 K and 1 bar, and all else is at 0 K. No growth is in equilibrium with so unstable a crystal. Its own atoms' chemical potentials are on average 0.16 eV higher than those that are used, and one element's may be several times that, which would shift the formation energies, but not the levels."]}, "run_times": {"this_property": ["Our DFT code, r²SCAN single point, 2 runs: 5 s (8 atoms, 96 k-points) and 39 s (72 atoms, 1 k-point) on 4 vCPUs.", "Our DFT code, r²SCAN single point, 6 runs (72 atoms, 1 k-point): from 16 s to 37 s (spin-polarised, charged cell) on 16 vCPUs (Intel Xeon), summing to 2.3 min.", "Our DFT code, HSE06 single point with band energies (8 atoms, 72 k-points, bands at 6 k-points): 33 s on 16 vCPUs (AMD EPYC).", "Our DFT code, r²SCAN single point with band energies, 2 runs (8 atoms, 225 k-points): 9 s (bands at 4 k-points) and 12 s (bands at 19 k-points) on 4 vCPUs.", "Our DFT code, r²SCAN DFPT Γ-point phonons, permittivity and Born charges with their ground state (8 atoms, 96 k-points, further k-points of its own for the field's response): 12 s on 16 vCPUs (AMD EPYC).", "pydefect, finite-size charge corrections, 24 runs: 2 to 3 s each on 4 vCPUs, summing to 53 s.", "Its runs, timed or not, include those on the perfect crystal, and any on an element, but not those behind its hull of competing phases."]}}